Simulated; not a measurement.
{"formula": "Mn", "space_group": "P4_132", "property": "dilute substitutional solute", "of": {"solute": "Sc"}, "method": {"name": "r²SCAN supercell, relaxed in a fixed cell and corrected for its strain", "program": "dft", "known_error": "In pure non-magnetic metals, plain r²SCAN missed 22 measured heats of solution by 0.13 eV on average and up to 0.5, 32 changes of volume by 0.6 Å³ and up to 3.8, with transition metals' the worst, and 18 bindings with a vacancy by 0.07 eV and up to 0.2, and all three heats at saturation were 0.3 to 0.7 eV too high; no magnet was checked in this functional."}, "notes": ["An element's sites are numbered in the order in which the structure lists them.", "The remaining notes are on the crystal's structure and ground state.", "A real form can lie above another if it is made at high pressure or temperature. DFT can also misrank two forms, as r²SCAN puts rutile above anatase, and hcp Co above bcc.", "r²SCAN can give a metal moments that are too large, or that the real one lacks, and can choose the wrong order.", "r²SCAN's large moments on Mn made several metals' volumes over 5% too large in our tests."], "caution": "The crystal's structure or ground state is in some doubt; see the notes after the results.", "structure": {"cell": {"a": 6.586}, "sites": [["Mn", "8c", 0.0594, 0.0594, 0.0594], ["Mn", "12d", 0.125, 0.1975, 0.4475]], "relaxed_in": "r²SCAN", "starting_structure": "a measured one from the Crystallography Open Database"}, "values": {"replaces": "Mn", "site": ["Mn", "12d", 0.125, 0.1975, 0.4475], "heat_of_solution_from_its_element_eV": 0.14, "the_same_with_the_replaced_atom_put_in_its_reference_form_eV": 0.12, "heat_of_solution_at_saturation_eV": null, "change_of_volume_Å3_per_solute_atom": 8.5}, "ground_state": {"method": "r²SCAN", "program": "dft", "energy_above_hull_meV_per_atom": 21, "magnetic_order": "antiferromagnetic"}, "notes_on_the_results": {"notes": ["One atom of Sc took the place of one of Mn in an antiferromagnetic supercell of 60 atoms that repeats every 9.3 Å, and the atoms were relaxed in the fixed cell. Each of three unlike sites was calculated.", "Its heat of solution on Mn2 is 0.14 eV, counted from hcp Sc (space group P6_3/mmc, ferromagnetic in r²SCAN, unlike the real metal; the moments lower that metal by about 40 meV per Sc atom). The heat would be 0.19 eV on Mn2 and 0.92 eV on Mn1. At saturation the heat on Mn2 is 0.61 eV, with a chemical potential, counted from the element at 0 K, of −0.47 eV for Sc, in equilibrium with elemental Mn and solid Sc₆Mn₂₃ (structure by analogy). That heat depends on how stable solid Sc₆Mn₂₃ really is, for which only a predicted structure was used. The higher the heat at saturation, the less dissolves. The host lies 20 meV per atom above the reference form of its element. The replaced atom is counted as joining the host itself, but the solute's chemical potential at saturation is the one beside that form, so where a compound sets it, that heat is lower than it would be beside the host. The heat at saturation isn't settled for this form of the host, and is only for information.", "With the Sc on Mn2, relaxing moves the nearest atoms: 12 Mn by up to 0.12 Å outwards. The Sc ends 0.09 Å off the site, and as nearest neighbours has 12 Mn at 2.72 to 2.88 Å. By the cell's stress and the host's bulk modulus, each atom of Sc would swell the crystal by 8.5 Å³, or 59% of a mean atom's volume. For the fixed cell's strain, 0.01 eV has been taken off its energy there. The Sc itself has next to no moment. The cell has a net moment of 3.35 μB.", "On Mn2 the Sc would change the volume by +6.7 Å³, and has 12 Mn at 2.73 to 2.90 Å. On Mn1 it would change the volume by +10.8 Å³, and has 12 Mn at 2.54 to 2.85 Å.", "No site between the atoms was calculated. Each cell was relaxed again after the Sc had been pushed 0.3 Å off its place, so that no symmetry could hold it. That gained no more than 0.02 eV. A lower form may still have been missed. Zero-point motion and the entropy of vibrations are left out.", "The remaining notes are on the crystal's structure and ground state.", "Its volume ends 13% larger than in the measured structure from which it began, which is beyond the usual error.", "The crystal lies 21 meV per atom above another structure of this formula, in space group Im-3m.", "A non-collinear magnetic order, of which none was calculated, is likely to be lower.", "In its magnetic order, a distortion strains the crystal by up to 0.9% and shifts atoms by up to 0.04 Å, which is averaged out in the structure that is given."]}, "run_times": {"this_property": ["Choice of a supercell: 2 s on 16 vCPUs (AMD EPYC).", "r²SCAN single point (20 atoms, 540 k-points, spin-polarised): 2.2 min on 16 vCPUs (AMD EPYC).", "r²SCAN single point, 11 runs (spin-polarised): from 82 s (60 atoms, 18 k-points) to 14 min (60 atoms, 180 k-points) on 16 vCPUs (AMD EPYC), summing to 49 min.", "r²SCAN relaxation in a fixed cell, 9 runs (60 atoms, 18 k-points, spin-polarised): from 1.9 min (5 steps) to 5.2 min (7 steps) on 16 vCPUs (AMD EPYC), summing to 32 min.", "Together these used 22 vCPU-hours.", "Its runs, timed or not, include those on the perfect crystal, but not any shared ones behind its elements' energies and its competing phases."]}}